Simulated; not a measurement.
{"formula": "Li4CrAsO6", "space_group": "C2", "property": "refractive index and optical absorption", "method": {"name": "r²SCAN+U by independent particles, moved to HSE06's gap, without excitons, local fields, phonons or spin–orbit coupling", "program": "dft", "known_error": "We have no test on magnets, and in our tests on 54 other crystals with direct gaps over 1.2 eV, it missed the refractive index measured below the gap by 3% on average."}, "notes": ["In a magnet one shift for all transitions is crude, and those within an ion's own shell, which colour many such crystals, are missing.", "The onsets share the error of HSE06's gap. In our tests on 44 magnetic insulators of 3d metals, HSE06 missed the measured gap, mostly an edge of absorption, by 0.7 eV on average, and was usually too wide.", "The remaining notes are on the crystal's structure and ground state.", "In our tests on oxides, the gap in r²SCAN with a U missed measured ones by 0.5 eV on average, and was about as often too wide as too narrow.", "r²SCAN+U can choose the wrong magnetic order, or give one to a crystal that really has none."], "values": {"refractive_index_at_long_wavelengths": 1.87, "electronic_permittivity": 3.5, "refractive_index_at_589_nm": 1.9, "refractive_index_at_589_nm_by_polarisation": {"perpendicular to the ab plane": 1.84, "along b": 1.93, "along a": 1.93}, "birefringence_at_long_wavelengths": 0.08, "birefringence_at_589_nm": 0.088, "abbe_number": 44, "onset_of_direct_absorption_at_1_per_μm_eV": 5.17, "onset_above_band_gap_eV": 0.3, "onset_of_direct_absorption_at_10_per_μm_eV": 5.55, "direct_absorption_at_589_nm_per_μm": 0, "efficiency_of_an_ideal_solar_cell_0.5_μm_thick_by_direct_absorption_percent": 0.0}, "structure": {"cell": {"a": 4.981, "b": 8.62, "c": 5.02, "beta": 109.59}, "sites": [["Li", "2a", 0, 0, 0], ["Li", "2a", 0, 0.3242, 0], ["Li", "2a", 0, 0.6531, 0], ["Li", "2b", 0, 0.1606, 0.5], ["Cr", "2b", 0, 0.8272, 0.5], ["As", "2b", 0, 0.4931, 0.5], ["O", "4c", 0.2168, 0.6502, 0.7254], ["O", "4c", 0.2311, 0.4868, 0.2803], ["O", "4c", 0.2388, 0.3447, 0.7242]], "relaxed_in": "r²SCAN+U (U = 1 eV on Cr)", "starting_structure": "a calculated one from the Open Quantum Materials Database"}, "ground_state": {"method": "r²SCAN+U", "program": "dft", "energy_above_hull_meV_per_atom": 59, "magnetic_order": "antiferromagnetic"}, "notes_on_the_results": {"notes": ["Every transition is moved up by 1.36 eV, which makes the least direct gap 4.99 eV, as in HSE06. The band gap in HSE06 is 4.87 eV, and without phonons nothing is absorbed between the two.", "The transition across r²SCAN+U's least direct gap is forbidden or nearly so: its Kane energy 2|p|²/m is under 0.01 eV. The first transition at that point whose mean Kane energy is 1 eV or more lies 1.32 eV higher.", "Some polarisation reaches 1 per μm at 5.13 eV, and at 5.37 eV all of them do, a spread of 0.24 eV. The first polarisation lies at 9° from a and the last nearly perpendicular to the ab plane, 90° apart.", "Up to 12 eV, the mean ε₂, smoothed by 0.1 eV, has peaks of 1.0 at 5.7 eV, 4.6 at 7.1 eV, 4.6 at 8.4 eV and 4.3 at 11.5 eV."]}, "run_times": {"this_property": ["HSE06 single point with band energies (24 atoms, 36 k-points, bands at 4 k-points, spin-polarised): 52 s on 16 vCPUs (Intel Xeon).", "r²SCAN+U single point with independent-particle optics (24 atoms, 256 k-points, 141 bands, k·p interpolation between the k-points, spin-polarised): 1.8 min on 16 vCPUs (Intel Xeon).", "r²SCAN+U single point with independent-particle optics (24 atoms, 256 k-points, 1 k-point for the optics, 45 empty bands, spin-polarised): 63 s on 16 vCPUs (Intel Xeon).", "Together these used 60 vCPU-minutes."]}}